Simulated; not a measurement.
{"formula": "Co2PdGa3", "space_group": "P4/mmm", "property": "magnetic ground state among collinear orders", "method": {"name": "r²SCAN", "program": "dft", "known_error": "On metals of V to Ni other than oxides and halides in our tests, it told rightly whether a magnet has a net moment or is an antiferromagnet in 82 of 96, made strong magnets' net moments 14% too large on average, and gave moments to 13 of 22 that have no magnetic order. Its competing phases and elements may have used any of our builds. Put on one zero, their energies agreed within 0.13 meV per atom in nine of ten, but about one magnetic run in fifty ended in another state."}, "notes": ["The moments are spins alone, and a site's is that within a sphere whose radius is about 0.4 of its atom's shortest bond.", "The polarisation is averaged over about 0.1 eV.", "Moments that are too large can reverse the polarisation's sign, as they do in iron.", "r²SCAN puts the magnetic metals Cr, Fe and Co too low in energy beside many of their compounds, so one that has been made can seem unstable, most of all where that element is among its competing phases.", "In our tests r²SCAN made most magnetic metals' net moments too large, a few by over half. A weak moment can be several times too large, and even a large one may not be real."], "caution": "Some of these results are doubtful; see the notes after them.", "structure": {"cell": {"a": 2.929, "c": 8.836}, "sites": [["Co", "2g", 0, 0, 0.3395], ["Pd", "1a", 0, 0, 0], ["Ga", "1d", 0.5, 0.5, 0.5], ["Ga", "2h", 0.5, 0.5, 0.1887]], "relaxed_in": "r²SCAN", "starting_structure": "a calculated one from the Alexandria database"}, "values": {"magnetic_order": "ferromagnetic", "kind_of_order_is_decided_in_this_method": true, "net_moment_μB_per_formula_unit": 1.61, "magnetisation_T": 0.25, "site_moments_μB": {"Co": 0.91, "Pd": 0.04}, "spin_polarisation_at_fermi_level_percent": 4, "list_of_orders": [{"order": "parallel spins", "energy_meV_per_magnetic_atom": 0}, {"order": "spins opposed in none of the Co–Co pairs at 2.84 Å, none at 2.93 Å and all at 6.00 Å", "energy_meV_per_magnetic_atom": 14.5}, {"order": "spins opposed in all of the Co–Co pairs at 2.84 Å, none at 2.93 Å and none at 6.00 Å", "energy_meV_per_magnetic_atom": 18.6}, {"order": "spins opposed in none of the Co–Co pairs at 2.84 Å, half at 2.93 Å and none at 6.00 Å", "energy_meV_per_magnetic_atom": 21}]}, "ground_state": {"method": "r²SCAN", "program": "dft", "energy_above_hull_meV_per_atom": 41}, "notes_on_the_results": {"notes": ["By their coarse meshes of k-points, the list's energies can be several meV off.", "This is the lowest state found from 19 collinear starts. The list's distances and energies, per Co, are from rougher runs with fewer k-points, on the structure relaxed from parallel spins. With the full k-points, and relaxed only where that promised a gain, the best other state lies 10.7 meV per Co higher. The list leaves out further states, from +24 up."]}}